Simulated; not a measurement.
{"formula": "SrAl2Te4", "space_group": "I4/m", "property": "refractive index and optical absorption", "method": {"name": "r²SCAN+rVV10 by independent particles, moved to HSE06's gap, without excitons, local fields, phonons or spin–orbit coupling", "program": "dft", "known_error": "In our tests on 54 crystals with direct gaps over 1.2 eV, it missed the refractive index measured below the gap by 3% on average, while Abbe numbers were about a quarter too high, and absorption near the edge was often only half the measured."}, "notes": ["If p, d or f levels of Te form a band edge, spin–orbit coupling mixes them, which can brighten a weak or forbidden transition, though not one that parity forbids.", "The onsets share the error of HSE06's gap. In our tests on 150 semiconductors to which it gave 1 to 4 eV, HSE06 missed the measured gap by 0.3 eV on average, and was up to about 1 eV too narrow in ionic ones.", "Coordinates of k are in the reciprocal axes of the conventional cell.", "The remaining notes are on the crystal's structure and ground state.", "The gap in r²SCAN+rVV10 is typically 20 to 30% too narrow, by our tests.", "With spin–orbit coupling a gap in r²SCAN+rVV10 is usually too narrow, so it needn't be nearer the real one than the gap without."], "caution": "Some of these results are doubtful; see the notes after them.", "values": {"refractive_index_at_long_wavelengths": 2.58, "electronic_permittivity": 6.66, "refractive_index_at_589_nm": 2.81, "refractive_index_at_589_nm_by_polarisation": {"across c": 2.72, "along c": 2.96}, "birefringence_at_long_wavelengths": 0.174, "birefringence_at_589_nm": 0.235, "abbe_number": null, "onset_of_direct_absorption_at_1_per_μm_eV": 3.18, "onset_above_band_gap_eV": 0.9, "onset_of_direct_absorption_at_10_per_μm_eV": 3.29, "direct_absorption_at_589_nm_per_μm": 0, "efficiency_of_an_ideal_solar_cell_0.5_μm_thick_by_direct_absorption_percent": 2.3}, "structure": {"cell": {"a": 8.485, "c": 6.62}, "sites": [["Sr", "2a", 0, 0, 0], ["Al", "4d", 0, 0.5, 0.25], ["Te", "8h", 0.1869, 0.3479, 0]], "relaxed_in": "r²SCAN+rVV10", "starting_structure": "a calculated one from the Alexandria database"}, "ground_state": {"method": "r²SCAN+rVV10", "program": "dft", "energy_above_hull_meV_per_atom": 80, "magnetic_order": "none"}, "notes_on_the_results": {"notes": ["Every transition is moved up by 0.37 eV, which makes the least direct gap 2.80 eV, as in HSE06. The band gap in HSE06 is 2.28 eV, and without phonons nothing is absorbed between the two.", "The transition across r²SCAN+rVV10's least direct gap, at the zone-boundary point k = (1, 0, 0), is forbidden or nearly so: its Kane energy 2|p|²/m is under 0.01 eV. The first transition at that point whose mean Kane energy is 1 eV or more lies 1.08 eV higher.", "Direct absorption that is under 1 per μm, but can still matter in a thick piece, begins at the least direct gap of 2.80 eV.", "Up to 10 eV, the mean ε₂, smoothed by 0.1 eV, has a peak of 13 at 4.9 eV.", "The mean index rises by 0.2053 from 656 to 486 nm, for an Abbe number of 8.8, which doesn't count, since with phonons the crystal would absorb some of that light across its indirect gap.", "Sunlight (AM1.5G) offers 9.3 mA/cm² above the band gap of 2.28 eV, of which a film 500 nm thick on a mirror, with no reflection at its front, absorbs 1.3 by direct transitions. With only the radiative loss of a perfect absorber with that gap, a film's efficiency would be 2.3%. With so indirect a gap a real film also absorbs with a phonon's help, as silicon does, and could be far more efficient.", "Spin–orbit coupling, which is left out, narrows the band gap by 0.21 eV, but hardly changes the least direct one.", "The remaining notes are on the crystal's structure and ground state.", "The crystal lies 80 meV per atom above another structure of this formula, one built by analogy with a form of BaAl₂Te₄, in space group P4/nbm."]}, "run_times": {"this_property": ["HSE06 single point with band energies (7 atoms, 45 k-points, bands at 4 k-points): 9 s on 16 vCPUs (AMD EPYC).", "r²SCAN+rVV10 single point with independent-particle optics (7 atoms, 96 k-points, 48-point k-mesh for the optics, 87 bands, k·p interpolation between the k-points): 43 s on 4 vCPUs (Intel Xeon).", "r²SCAN+rVV10 single point with independent-particle optics (7 atoms, 96 k-points, 1 k-point for the optics, 20 empty bands): 26 s on 4 vCPUs (Intel Xeon).", "Together these used 7.0 vCPU-minutes."]}}